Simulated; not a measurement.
{"formula": "YRh3Cu2", "space_group": "P6/mmm", "property": "optical response and colour of a metal", "method": {"name": "r²SCAN", "program": "dft", "known_error": "In our tests on 21 metals, its reflectance near 633 nm missed the measured one by 4 percentage points in the median, but by 19 to 28 in copper, TiN and AuAl₂, and in an earlier test by 38 in VN."}, "notes": ["The spectrum is that of independent particles, without local fields or spin–orbit coupling. The free electrons' damping isn't calculated, but taken as 0.1 eV. The transitions between bands are smeared by 0.1 eV, and their lifetimes, which would smooth peaks and dips, are left out.", "A reflectance is a flat surface's at normal incidence, and the colour is that of its mirror reflection in daylight. They and ε are means over polarisations. The film is free-standing and has that mean ε, and the sunlight is AM1.5G. The sphere is far smaller than the wavelength, and a value for a range is a mean over photon energy.", "r²SCAN puts the filled d bands of Cu too high, so any transitions from them begin too low, in a true metal by some tenths of an eV. These are the figures of the magnetic order that is given, and can change much with that order. The plasma energy and colour can be far off if the moments are false.", "The lowest plasmon is taken as the first energy at which ε₁ rises through zero with an ε₂ under 2, or under 5 if that zero is sharp. The strongest peak of energy loss can lie far higher. Over 8 eV ε₁ often grazes zero, so the plasmon can be many eV wide, and another zero could have counted. Its energy hasn't been tested against measurement."], "caution": "The crystal's structure or ground state is in some doubt; see the notes after the results.", "structure": {"cell": {"a": 5.215, "c": 4.032}, "sites": [["Y", "1a", 0, 0, 0], ["Rh", "3g", 0.5, 0, 0.5], ["Cu", "2c", "1/3", "2/3", 0]], "relaxed_in": "r²SCAN", "starting_structure": "a calculated one from the Alexandria database"}, "values": {"unscreened_plasma_energy_of_free_electrons_eV": 3.79, "least_unscreened_plasma_energy_over_polarisations_eV": 3.72, "polarisation_of_plasmon_and_onset": "none, as they are those of the mean ε", "lowest_plasmon_eV": 8.83, "interband_onset_eV": null, "reflectance_percent": {"450 nm": 62, "550 nm": 68, "633 nm": 68, "650 nm": 68}, "permittivity_at_633_nm": {"ε1": -13, "ε2": 25}, "interband_ε2": {"0.5 eV": 96, "0.75 eV": 69, "1 eV": 66, "1.25 eV": 51, "1.5 eV": 34, "2 eV": 24, "3 eV": 11, "5 eV": 6.0}, "plasmonic_quality_−ε1/ε2_at_633_nm": 0.53, "colour_CIELAB": {"L*": 86, "a*": -1, "b*": 5, "C*": 5}, "sunlight_absorbed_by_an_opaque_piece_percent": 31, "daylight_through_a_10_nm_film_percent": 20, "width_of_hyperbolic_range_eV": 0.0, "absorption_of_a_small_sphere_in_water_um2_per_um3": {"400 to 700 nm": 15, "700 to 1350 nm": 3.2}, "mean_interband_ε2_from_800_to_2500_nm": 61}, "ground_state": {"method": "r²SCAN", "program": "dft", "energy_above_hull_meV_per_atom": 81, "magnetic_order": "antiferromagnetic", "kind_of_order_is_decided_in_this_method": false}, "notes_on_the_results": {"notes": ["The free electrons' plasma energy is 3.79 eV (3.7 across c and 3.9 along c). With the transitions between bands, the lowest plasmon lies at 8.83 eV, where the mean ε₁ rises through zero and ε₂, with the free electrons' part, is 1.9.", "The mean ε₂ of the transitions between bands is already over 1 at 0.3 eV, the lowest energy that is looked at, so no onset is given. A clear window, in which it stays under 1 just above the plasmon, is looked for only where the plasmon lies under 5 eV.", "At 633 nm, depending on the polarisation, it reflects 66% across c and 72% along c, a contrast of 5 points by the unrounded values.", "The absorption of a small sphere of it in water has no strong, clear peak between 0.5 and 5 eV, but rises to 89 μm² per μm³ by 5 eV. The sphere's plasmon needs ε₁ near −3.5 and a small ε₂.", "The remaining notes are on the crystal's structure and ground state.", "The magnetic order is undecided, since the lowest states are too close to rank with confidence. DFT often gives a metal weak moments that the real one lacks, so this one's may not be real."]}, "run_times": {"this_property": ["r²SCAN single point with independent-particle optics (12 atoms, 600 k-points, 200 bands, k·p interpolation between the k-points, spin-polarised): 62 s on 16 vCPUs (AMD EPYC)."]}}